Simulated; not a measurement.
{"material": "amorphous Dy₀.₈Be₀.₂O₁.₄ on 4H-SiC", "family": "amorphous insulators on GaN and silicon carbide", "design": {"channel": "4H-SiC", "host": "Dy", "guest": "Be", "share": 0.2, "nitrogen": 0}, "what": "one periodic stack of amorphous Dy₀.₈Be₀.₂O₁.₄ and 4H-SiC(0001), with two interfaces", "formula": "Be8Dy32C120H24O68Si120", "method": "Quenched from the melt with the learned potential PET-MAD, and partly relaxed in r²SCAN (our DFT code) with the channel's inner planes held. The barriers use this stack's line-up, HSE06 edges for the channel, and dielectric-dependent PBE0 edges for the vibrating glass. The channel is two mirrored halves, whose backs are capped with hydrogen and face each other across a gap.", "check_against_measurements": {"summary": "Barriers for holes were compared with 18 photoemission values from three groups, mostly of simple oxides on GaN. A change of insulator within one group's values was 0.63 eV off, against 1.03 eV for predicting no change, but among the metal oxides alone it was hardly better than predicting no change. Barriers for electrons failed the same check (1.6 eV off, no better than no change), and oxynitrides, the interface's own dipole and the other properties are unchecked.", "properties": {"barrier for holes": {"bar": "missed, with an error in a change of 0.63 eV, where 0.5 was allowed and predicting no change gives 1.03", "least_change_taken_as_resolved": "0.65 eV"}}, "failed": {"barrier for electrons": "an error in a change of 1.63 eV, against a bar of 0.50 and 1.60 for predicting no change"}}, "known_limit": "Against 12 measured cases on GaN and SiC, ten of this method's conduction edges were within about 0.8 eV, as often high as low. MgO's was about 3 eV too low, and that of an oxide of Al and Ti 1.5 eV too high. So a change in the barrier for electrons between insulators was no better than predicting none. Where our DFT code holds a lanthanide's 4f shell in the core, it uses pslibrary's PAW files with an added f projector. That projector was set by agreement with VASP, so a repeat in VASP isn't wholly independent.", "caveats": ["The learned potential treated Dy as Y. DFT has Dy with its 4f shell in the core, so the edges leave out any 4f levels.", "By our own rule, a cell is partly crystallised if its cations' strongest Bragg peak is over half a perfect crystal's. Glassy ones have 0.15 to 0.4 of it, and some lie between.", "The hybrid's gaps of these glasses can miss those of real films by about 2 eV either way. Silica's is 9.9 eV against a measured 8.9 (Afanas'ev and Stesmans, 2000), and MgO's barriers on GaN are 2.3 eV for holes and 0.1 for electrons, against a measured 1.2 and 2.8 (Supardan and colleagues, 2019)."], "quench_ps": 13.8, "partly_crystallised": false, "strongest_bragg_peak_of_the_cations": 0.376, "barriers_ev": {"electrons": 0.093, "holes": 2.513}, "r2scan_gap_at_one_k_point_ev": 2.226, "largest_force_left_ev_angstrom": 0.161, "structure_from_learned_potential": {"lattice_angstrom": [[9.228, 5.328, 0.0], [-9.228, 5.328, 0.0], [0.0, 0.0, 44.829]], "sites_fractional": [["Si", 0.0003, 0.5022, 0.6088], ["Si", 0.1697, 0.837, 0.6096], ["Si", 0.0007, 0.003, 0.6133], ["Si", 0.1677, 0.3397, 0.612], ["Si", 0.3368, 0.6773, 0.6126], ["Si", 0.3336, 0.1665, 0.613], ["Si", 0.5017, 0.5022, 0.6133], ["Si", 0.6734, 0.8373, 0.614], ["Si", 0.5022, 0.003, 0.6111], ["Si", 0.6665, 0.3351, 0.6125], ["Si", 0.8435, 0.6696, 0.6108], ["Si", 0.8354, 0.1711, 0.6115], ["C", 0.1696, 0.6703, 0.5963], ["C", 0.3355, 0.0033, 0.5971], ["C", 0.1681, 0.1703, 0.599], ["C", 0.3367, 0.5072, 0.5989], ["C", 0.5058, 0.8367, 0.5984], ["C", 0.4986, 0.3348, 0.5984], ["C", 0.6715, 0.6687, 0.5995], ["C", 0.8354, 0.0025, 0.5981], ["C", 0.6678, 0.1692, 0.5975], ["C", 0.8327, 0.5002, 0.5965], ["C", 0.004, 0.839, 0.5971], ["C", 0.0018, 0.3359, 0.5969], ["Si", 0.1676, 0.6673, 0.5547], ["Si", 0.3337, 0.001, 0.5551], ["Si", 0.1668, 0.1672, 0.556], ["Si", 0.334, 0.5015, 0.5559], ["Si", 0.5014, 0.8338, 0.5557], ["Si", 0.4993, 0.3334, 0.5559], ["Si", 0.6673, 0.667, 0.5561], ["Si", 0.8334, 0.0, 0.5558], ["Si", 0.6666, 0.167, 0.5554], ["Si", 0.8325, 0.4997, 0.5548], ["Si", 0.0005, 0.8346, 0.5551], ["Si", 0.0002, 0.3333, 0.555], ["C", 0.1667, 0.5, 0.5412], ["C", 0.3333, 0.8333, 0.5412], ["C", 0.1667, 1.0, 0.5412], ["C", 0.3333, 0.3333, 0.5412], ["C", 0.5, 0.6667, 0.5412], ["C", 0.5, 0.1667, 0.5412], ["C", 0.6667, 0.5, 0.5412], ["C", 0.8333, 0.8333, 0.5412], ["C", 0.6667, 1.0, 0.5412], ["C", 0.8333, 0.3333, 0.5412], ["C", 0.0, 0.6667, 0.5412], ["C", 0.0, 0.1667, 0.5412], ["Si", 0.1667, 0.5, 0.499], ["Si", 0.3333, 0.8333, 0.499], ["Si", 0.1667, 1.0, 0.499], ["Si", 0.3333, 0.3333, 0.499], ["Si", 0.5, 0.6667, 0.499], ["Si", 0.5, 0.1667, 0.499], ["Si", 0.6667, 0.5, 0.499], ["Si", 0.8333, 0.8333, 0.499], ["Si", 0.6667, 1.0, 0.499], ["Si", 0.8333, 0.3333, 0.499], ["Si", 0.0, 0.6667, 0.499], ["Si", 0.0, 0.1667, 0.499], ["C", 0.1667, 0.6667, 0.4849], ["C", 0.3333, 0.0, 0.4849], ["C", 0.1667, 0.1667, 0.4849], ["C", 0.3333, 0.5, 0.4849], ["C", 0.5, 0.8333, 0.4849], ["C", 0.5, 0.3333, 0.4849], ["C", 0.6667, 0.6667, 0.4849], ["C", 0.8333, 0.0, 0.4849], ["C", 0.6667, 0.1667, 0.4849], ["C", 0.8333, 0.5, 0.4849], ["C", 0.0, 0.8333, 0.4849], ["C", 0.0, 0.3333, 0.4849], ["Si", 0.1667, 0.6667, 0.4428], ["Si", 0.3333, 0.0, 0.4428], ["Si", 0.1667, 0.1667, 0.4428], ["Si", 0.3333, 0.5, 0.4428], ["Si", 0.5, 0.8333, 0.4428], ["Si", 0.5, 0.3333, 0.4428], ["Si", 0.6667, 0.6667, 0.4428], ["Si", 0.8333, 0.0, 0.4428], ["Si", 0.6667, 0.1667, 0.4428], ["Si", 0.8333, 0.5, 0.4428], ["Si", 0.0, 0.8333, 0.4428], ["Si", 0.0, 0.3333, 0.4428], ["C", 1.0, 0.5, 0.4289], ["C", 0.1667, 0.8333, 0.4289], ["C", 0.0, 0.0, 0.4289], ["C", 0.1667, 0.3333, 0.4289], ["C", 0.3333, 0.6667, 0.4289], ["C", 0.3333, 0.1667, 0.4289], ["C", 0.5, 0.5, 0.4289], ["C", 0.6667, 0.8333, 0.4289], ["C", 0.5, 1.0, 0.4289], ["C", 0.6667, 0.3333, 0.4289], ["C", 0.8333, 0.6667, 0.4289], ["C", 0.8333, 0.1667, 0.4289], ["Si", 1.0, 0.5, 0.3866], ["Si", 0.1667, 0.8333, 0.3866], ["Si", 0.0, 0.0, 0.3866], ["Si", 0.1667, 0.3333, 0.3866], ["Si", 0.3333, 0.6667, 0.3866], ["Si", 0.3333, 0.1667, 0.3866], ["Si", 0.5, 0.5, 0.3866], ["Si", 0.6667, 0.8333, 0.3866], ["Si", 0.5, 1.0, 0.3866], ["Si", 0.6667, 0.3333, 0.3866], ["Si", 0.8333, 0.6667, 0.3866], ["Si", 0.8333, 0.1667, 0.3866], ["C", 0.1667, 0.6667, 0.3726], ["C", 0.3333, 0.0, 0.3726], ["C", 0.1667, 0.1667, 0.3726], ["C", 0.3333, 0.5, 0.3726], ["C", 0.5, 0.8333, 0.3726], ["C", 0.5, 0.3333, 0.3726], ["C", 0.6667, 0.6667, 0.3726], ["C", 0.8333, 0.0, 0.3726], ["C", 0.6667, 0.1667, 0.3726], ["C", 0.8333, 0.5, 0.3726], ["C", 0.0, 0.8333, 0.3726], ["C", 0.0, 0.3333, 0.3726], ["H", 0.1667, 0.6667, 0.3487], ["H", 0.3333, 0.0, 0.3487], ["H", 0.1667, 0.1667, 0.3487], ["H", 0.3333, 0.5, 0.3487], ["H", 0.5, 0.8333, 0.3487], ["H", 0.5, 0.3333, 0.3487], ["H", 0.6667, 0.6667, 0.3487], ["H", 0.8333, 0.0, 0.3487], ["H", 0.6667, 0.1667, 0.3487], ["H", 0.8333, 0.5, 0.3487], ["H", 0.0, 0.8333, 0.3487], ["H", 0.0, 0.3333, 0.3487], ["Si", 0.9956, 0.4977, 0.0014], ["Si", 0.1611, 0.8295, 0.9998], ["Si", 0.0025, 0.0006, 0.999], ["Si", 0.1688, 0.3314, 0.9993], ["Si", 0.3286, 0.6638, 0.9995], ["Si", 0.3358, 0.1657, 0.998], ["Si", 0.4975, 0.4978, 0.9985], ["Si", 0.6613, 0.8298, 0.9991], ["Si", 0.5044, 0.0024, 0.0002], ["Si", 0.6661, 0.3346, 0.0012], ["Si", 0.8293, 0.6714, 1.0], ["Si", 0.8399, 0.1666, 0.0011], ["C", 0.164, 0.665, 0.014], ["C", 0.3328, 0.9983, 0.0128], ["C", 0.1686, 0.1656, 0.0131], ["C", 0.3328, 0.4993, 0.0133], ["C", 0.4968, 0.8314, 0.0134], ["C", 0.4978, 0.3324, 0.0136], ["C", 0.6614, 0.6647, 0.0137], ["C", 0.8323, 0.9952, 0.0134], ["C", 0.6706, 0.1686, 0.0144], ["C", 0.8315, 0.5034, 0.0142], ["C", 0.9985, 0.8341, 0.014], ["C", 0.004, 0.3347, 0.0145], ["Si", 0.1665, 0.6666, 0.0562], ["Si", 0.3331, 1.0, 0.0555], ["Si", 0.1671, 0.1664, 0.0557], ["Si", 0.3333, 0.4999, 0.0557], ["Si", 0.4994, 0.8328, 0.0559], ["Si", 0.4991, 0.3331, 0.0559], ["Si", 0.6655, 0.6662, 0.0559], ["Si", 0.8331, 0.9986, 0.0558], ["Si", 0.6673, 0.1669, 0.0563], ["Si", 0.8329, 0.5009, 0.0563], ["Si", 0.9997, 0.8337, 0.0561], ["Si", 0.0012, 0.3338, 0.0564], ["C", 0.1667, 0.5, 0.0701], ["C", 0.3333, 0.8333, 0.0701], ["C", 0.1667, 1.0, 0.0701], ["C", 0.3333, 0.3333, 0.0701], ["C", 0.5, 0.6667, 0.0701], ["C", 0.5, 0.1667, 0.0701], ["C", 0.6667, 0.5, 0.0701], ["C", 0.8333, 0.8333, 0.0701], ["C", 0.6667, 1.0, 0.0701], ["C", 0.8333, 0.3333, 0.0701], ["C", 0.0, 0.6667, 0.0701], ["C", 0.0, 0.1667, 0.0701], ["Si", 0.1667, 0.5, 0.1123], ["Si", 0.3333, 0.8333, 0.1123], ["Si", 0.1667, 1.0, 0.1123], ["Si", 0.3333, 0.3333, 0.1123], ["Si", 0.5, 0.6667, 0.1123], ["Si", 0.5, 0.1667, 0.1123], ["Si", 0.6667, 0.5, 0.1123], ["Si", 0.8333, 0.8333, 0.1123], ["Si", 0.6667, 1.0, 0.1123], ["Si", 0.8333, 0.3333, 0.1123], ["Si", 0.0, 0.6667, 0.1123], ["Si", 0.0, 0.1667, 0.1123], ["C", 0.1667, 0.6667, 0.1264], ["C", 0.3333, 0.0, 0.1264], ["C", 0.1667, 0.1667, 0.1264], ["C", 0.3333, 0.5, 0.1264], ["C", 0.5, 0.8333, 0.1264], ["C", 0.5, 0.3333, 0.1264], ["C", 0.6667, 0.6667, 0.1264], ["C", 0.8333, 0.0, 0.1264], ["C", 0.6667, 0.1667, 0.1264], ["C", 0.8333, 0.5, 0.1264], ["C", 0.0, 0.8333, 0.1264], ["C", 0.0, 0.3333, 0.1264], ["Si", 0.1667, 0.6667, 0.1685], ["Si", 0.3333, 0.0, 0.1685], ["Si", 0.1667, 0.1667, 0.1685], ["Si", 0.3333, 0.5, 0.1685], ["Si", 0.5, 0.8333, 0.1685], ["Si", 0.5, 0.3333, 0.1685], ["Si", 0.6667, 0.6667, 0.1685], ["Si", 0.8333, 0.0, 0.1685], ["Si", 0.6667, 0.1667, 0.1685], ["Si", 0.8333, 0.5, 0.1685], ["Si", 0.0, 0.8333, 0.1685], ["Si", 0.0, 0.3333, 0.1685], ["C", 1.0, 0.5, 0.1824], ["C", 0.1667, 0.8333, 0.1824], ["C", 0.0, 0.0, 0.1824], ["C", 0.1667, 0.3333, 0.1824], ["C", 0.3333, 0.6667, 0.1824], ["C", 0.3333, 0.1667, 0.1824], ["C", 0.5, 0.5, 0.1824], ["C", 0.6667, 0.8333, 0.1824], ["C", 0.5, 1.0, 0.1824], ["C", 0.6667, 0.3333, 0.1824], ["C", 0.8333, 0.6667, 0.1824], ["C", 0.8333, 0.1667, 0.1824], ["Si", 1.0, 0.5, 0.2247], ["Si", 0.1667, 0.8333, 0.2247], ["Si", 0.0, 0.0, 0.2247], ["Si", 0.1667, 0.3333, 0.2247], ["Si", 0.3333, 0.6667, 0.2247], ["Si", 0.3333, 0.1667, 0.2247], ["Si", 0.5, 0.5, 0.2247], ["Si", 0.6667, 0.8333, 0.2247], ["Si", 0.5, 1.0, 0.2247], ["Si", 0.6667, 0.3333, 0.2247], ["Si", 0.8333, 0.6667, 0.2247], ["Si", 0.8333, 0.1667, 0.2247], ["C", 0.1667, 0.6667, 0.2387], ["C", 0.3333, 0.0, 0.2387], ["C", 0.1667, 0.1667, 0.2387], ["C", 0.3333, 0.5, 0.2387], ["C", 0.5, 0.8333, 0.2387], ["C", 0.5, 0.3333, 0.2387], ["C", 0.6667, 0.6667, 0.2387], ["C", 0.8333, 0.0, 0.2387], ["C", 0.6667, 0.1667, 0.2387], ["C", 0.8333, 0.5, 0.2387], ["C", 0.0, 0.8333, 0.2387], ["C", 0.0, 0.3333, 0.2387], ["H", 0.1667, 0.6667, 0.2626], ["H", 0.3333, 0.0, 0.2626], ["H", 0.1667, 0.1667, 0.2626], ["H", 0.3333, 0.5, 0.2626], ["H", 0.5, 0.8333, 0.2626], ["H", 0.5, 0.3333, 0.2626], ["H", 0.6667, 0.6667, 0.2626], ["H", 0.8333, 0.0, 0.2626], ["H", 0.6667, 0.1667, 0.2626], ["H", 0.8333, 0.5, 0.2626], ["H", 0.0, 0.8333, 0.2626], ["H", 0.0, 0.3333, 0.2626], ["Dy", 0.0168, 0.4736, 0.7927], ["O", 0.3175, 0.6535, 0.9625], ["O", 0.5018, 0.5024, 0.6504], ["Dy", 0.7025, 0.6486, 0.6774], ["O", 0.5252, 0.1286, 0.9083], ["O", 0.8768, 0.675, 0.6473], ["O", 0.3271, 0.1553, 0.6502], ["O", 0.1452, 0.8159, 0.9635], ["O", 0.4622, 0.2943, 0.7128], ["O", 0.2805, 0.4999, 0.8927], ["Dy", 0.5726, 0.1584, 0.8099], ["Dy", 0.1664, 0.5327, 0.6764], ["O", 0.1213, 0.6908, 0.7687], ["O", 0.136, 0.1515, 0.7037], ["Dy", 0.3317, 0.9109, 0.9334], ["O", 0.2778, 0.3591, 0.766], ["Be", 0.3371, 0.8685, 0.6632], ["Dy", 0.3181, 0.3204, 0.6787], ["O", 0.4817, 0.9925, 0.6475], ["O", 0.7878, 0.3804, 0.8095], ["O", 0.5809, 0.4726, 0.7572], ["O", 0.9893, 0.2616, 0.7856], ["Dy", 0.3844, 0.2345, 0.763], ["O", 0.2414, 0.0101, 0.9018], ["Dy", 0.8238, 0.034, 0.6802], ["Dy", 0.5222, 0.8077, 0.8047], ["O", 0.9996, 0.9626, 0.8253], ["O", 0.7021, 0.0296, 0.8005], ["O", 0.1657, 0.2934, 0.8492], ["Dy", 0.185, 0.1638, 0.9289], ["O", 0.0703, 0.6621, 0.6923], ["O", 0.9934, 0.0515, 0.8968], ["Dy", 0.9417, 0.6059, 0.731], ["O", 0.434, 0.8142, 0.9056], ["O", 0.6653, 0.3369, 0.9648], ["Dy", 0.8133, 0.8364, 0.7441], ["O", 0.8757, 0.0574, 0.7354], ["O", 0.7874, 0.4208, 0.9098], ["Dy", 0.4328, 0.5668, 0.7441], ["O", 0.8099, 0.1677, 0.8596], ["Be", 0.7407, 0.6256, 0.8825], ["O", 0.0569, 0.5045, 0.8431], ["Dy", 0.0604, 0.9178, 0.8694], ["O", 0.649, 0.8185, 0.9621], ["Dy", 0.7185, 0.196, 0.9377], ["Dy", 0.8433, 0.4026, 0.8615], ["Dy", 0.0993, 0.8585, 0.796], ["O", 0.3715, 0.9386, 0.8006], ["O", 0.4321, 0.8287, 0.8457], ["Dy", 0.8339, 0.8876, 0.9309], ["O", 0.0127, 0.0064, 0.9617], ["O", 0.3991, 0.2821, 0.8907], ["Be", 0.0115, 0.6592, 0.6593], ["O", 0.8255, 0.69, 0.9636], ["O", 0.4397, 0.7599, 0.7603], ["Dy", 0.5502, 0.1691, 0.6819], ["O", 0.9221, 0.8094, 0.7082], ["O", 0.1704, 0.8288, 0.6469], ["O", 0.6881, 0.8378, 0.6511], ["O", 0.5408, 0.1405, 0.7604], ["Dy", 0.3462, 0.9, 0.7483], ["Be", 0.8989, 0.1356, 0.8929], ["Dy", 0.6847, 0.5339, 0.8032], ["O", 0.6251, 0.7105, 0.7173], ["Dy", 0.1275, 0.4677, 0.9345], ["O", 0.5292, 0.6076, 0.8172], ["O", 0.0039, 0.5187, 0.645], ["O", 0.1717, 0.3583, 0.6487], ["O", 0.3361, 0.9372, 0.6968], ["O", 0.889, 0.7488, 0.8969], ["Be", 0.1444, 0.3615, 0.8775], ["O", 0.9843, 0.4923, 0.9647], ["Be", 0.4026, 0.1292, 0.8862], ["O", 0.7358, 0.4992, 0.7075], ["Be", 0.6026, 0.4244, 0.7259], ["O", 0.7286, 0.5372, 0.8542], ["O", 0.4938, 0.4955, 0.9614], ["Dy", 0.4026, 0.3971, 0.8479], ["O", 0.659, 0.3306, 0.6482], ["Dy", 0.9434, 0.6322, 0.9332], ["O", 0.8606, 0.1705, 0.9655], ["O", 0.2099, 0.0035, 0.7591], ["Be", 0.3449, 0.9213, 0.8353], ["Dy", 0.5828, 0.9966, 0.8775], ["O", 0.5193, 0.0129, 0.9639], ["O", 0.6931, 0.1145, 0.7049], ["Dy", 0.2384, 0.6721, 0.8696], ["Dy", 0.5632, 0.386, 0.9268], ["O", 0.1758, 0.3276, 0.9622], ["O", 0.476, 0.3053, 0.8113], ["O", 0.3413, 0.1665, 0.9609], ["O", 0.2618, 0.4607, 0.7103], ["Dy", 0.1273, 0.9554, 0.6849], ["O", 0.0126, 0.3017, 0.9003], ["O", 0.9978, 0.9988, 0.65], ["O", 0.134, 0.663, 0.9108], ["O", 0.6156, 0.6002, 0.904], ["Dy", 0.9435, 0.1342, 0.8242], ["Dy", 0.7606, 0.1699, 0.7507], ["O", 0.3305, 0.7037, 0.6496], ["O", 0.8703, 0.7133, 0.7768], ["O", 0.7521, 0.0299, 0.9107], ["O", 0.9417, 0.3991, 0.7429], ["Dy", 0.0902, 0.2699, 0.7391], ["Dy", 0.4802, 0.6624, 0.9297], ["O", 0.8398, 0.1767, 0.6475], ["O", 0.4448, 0.0786, 0.8536], ["O", 0.1768, 0.8284, 0.8439]]}, "structure_after_r2scan": {"lattice_angstrom": [[9.228, 5.328, 0.0], [-9.228, 5.328, 0.0], [0.0, 0.0, 44.829]], "sites_fractional": [["Si", 0.9987, 0.5006, 0.6088], ["Si", 0.1679, 0.8348, 0.6096], ["Si", 0.9991, 0.0014, 0.6136], ["Si", 0.1663, 0.3385, 0.612], ["Si", 0.3349, 0.6749, 0.6123], ["Si", 0.3326, 0.1648, 0.6127], ["Si", 0.5002, 0.4997, 0.6131], ["Si", 0.6702, 0.8336, 0.6135], ["Si", 0.5002, 0.001, 0.611], ["Si", 0.6654, 0.3334, 0.6124], ["Si", 0.8417, 0.668, 0.6108], ["Si", 0.8336, 0.1692, 0.6118], ["C", 0.168, 0.6686, 0.5963], ["C", 0.334, 0.0013, 0.597], ["C", 0.1667, 0.169, 0.5992], ["C", 0.3356, 0.5055, 0.5989], ["C", 0.504, 0.8352, 0.5983], ["C", 0.4978, 0.3331, 0.5983], ["C", 0.6698, 0.6664, 0.5993], ["C", 0.8337, 0.0007, 0.5984], ["C", 0.6664, 0.1675, 0.5977], ["C", 0.8317, 0.4991, 0.5966], ["C", 0.0025, 0.8376, 0.5973], ["C", 0.0002, 0.3343, 0.5971], ["Si", 0.1673, 0.667, 0.5547], ["Si", 0.3334, 0.0006, 0.5551], ["Si", 0.1665, 0.1669, 0.5561], ["Si", 0.3339, 0.5012, 0.5559], ["Si", 0.5011, 0.8335, 0.5557], ["Si", 0.4992, 0.3331, 0.5558], ["Si", 0.6672, 0.6664, 0.556], ["Si", 0.8332, 0.9998, 0.5559], ["Si", 0.6664, 0.1666, 0.5555], ["Si", 0.8323, 0.4994, 0.5549], ["Si", 0.0003, 0.8345, 0.5552], ["Si", 0.9999, 0.333, 0.5551], ["C", 0.1667, 0.5, 0.5412], ["C", 0.3333, 0.8333, 0.5412], ["C", 0.1667, 1.0, 0.5412], ["C", 0.3333, 0.3333, 0.5412], ["C", 0.5, 0.6667, 0.5412], ["C", 0.5, 0.1667, 0.5412], ["C", 0.6667, 0.5, 0.5412], ["C", 0.8333, 0.8333, 0.5412], ["C", 0.6667, 1.0, 0.5412], ["C", 0.8333, 0.3333, 0.5412], ["C", 0.0, 0.6667, 0.5412], ["C", 0.0, 0.1667, 0.5412], ["Si", 0.1667, 0.5, 0.499], ["Si", 0.3333, 0.8333, 0.499], ["Si", 0.1667, 1.0, 0.499], ["Si", 0.3333, 0.3333, 0.499], ["Si", 0.5, 0.6667, 0.499], ["Si", 0.5, 0.1667, 0.499], ["Si", 0.6667, 0.5, 0.499], ["Si", 0.8333, 0.8333, 0.499], ["Si", 0.6667, 1.0, 0.499], ["Si", 0.8333, 0.3333, 0.499], ["Si", 0.0, 0.6667, 0.499], ["Si", 0.0, 0.1667, 0.499], ["C", 0.1667, 0.6667, 0.4849], ["C", 0.3333, 0.0, 0.4849], ["C", 0.1667, 0.1667, 0.4849], ["C", 0.3333, 0.5, 0.4849], ["C", 0.5, 0.8333, 0.4849], ["C", 0.5, 0.3333, 0.4849], ["C", 0.6667, 0.6667, 0.4849], ["C", 0.8333, 0.0, 0.4849], ["C", 0.6667, 0.1667, 0.4849], ["C", 0.8333, 0.5, 0.4849], ["C", 0.0, 0.8333, 0.4849], ["C", 0.0, 0.3333, 0.4849], ["Si", 0.1667, 0.6667, 0.4428], ["Si", 0.3333, 0.0, 0.4428], ["Si", 0.1667, 0.1667, 0.4428], ["Si", 0.3333, 0.5, 0.4428], ["Si", 0.5, 0.8333, 0.4428], ["Si", 0.5, 0.3333, 0.4428], ["Si", 0.6667, 0.6667, 0.4428], ["Si", 0.8333, 0.0, 0.4428], ["Si", 0.6667, 0.1667, 0.4428], ["Si", 0.8333, 0.5, 0.4428], ["Si", 0.0, 0.8333, 0.4428], ["Si", 0.0, 0.3333, 0.4428], ["C", 1.0, 0.5, 0.4289], ["C", 0.1667, 0.8333, 0.4289], ["C", 0.0, 0.0, 0.4289], ["C", 0.1667, 0.3333, 0.4289], ["C", 0.3333, 0.6667, 0.4289], ["C", 0.3333, 0.1667, 0.4289], ["C", 0.5, 0.5, 0.4289], ["C", 0.6667, 0.8333, 0.4289], ["C", 0.5, 1.0, 0.4289], ["C", 0.6667, 0.3333, 0.4289], ["C", 0.8333, 0.6667, 0.4289], ["C", 0.8333, 0.1667, 0.4289], ["Si", 1.0, 0.5, 0.3866], ["Si", 0.1667, 0.8333, 0.3866], ["Si", 0.0, 0.0, 0.3866], ["Si", 0.1667, 0.3333, 0.3866], ["Si", 0.3333, 0.6667, 0.3866], ["Si", 0.3333, 0.1667, 0.3866], ["Si", 0.5, 0.5, 0.3866], ["Si", 0.6667, 0.8333, 0.3866], ["Si", 0.5, 1.0, 0.3866], ["Si", 0.6667, 0.3333, 0.3866], ["Si", 0.8333, 0.6667, 0.3866], ["Si", 0.8333, 0.1667, 0.3866], ["C", 0.1667, 0.6667, 0.3726], ["C", 0.3333, 0.0, 0.3726], ["C", 0.1667, 0.1667, 0.3726], ["C", 0.3333, 0.5, 0.3726], ["C", 0.5, 0.8333, 0.3726], ["C", 0.5, 0.3333, 0.3726], ["C", 0.6667, 0.6667, 0.3726], ["C", 0.8333, 0.0, 0.3726], ["C", 0.6667, 0.1667, 0.3726], ["C", 0.8333, 0.5, 0.3726], ["C", 0.0, 0.8333, 0.3726], ["C", 0.0, 0.3333, 0.3726], ["H", 0.1667, 0.6667, 0.3487], ["H", 0.3333, 0.0, 0.3487], ["H", 0.1667, 0.1667, 0.3487], ["H", 0.3333, 0.5, 0.3487], ["H", 0.5, 0.8333, 0.3487], ["H", 0.5, 0.3333, 0.3487], ["H", 0.6667, 0.6667, 0.3487], ["H", 0.8333, 0.0, 0.3487], ["H", 0.6667, 0.1667, 0.3487], ["H", 0.8333, 0.5, 0.3487], ["H", 0.0, 0.8333, 0.3487], ["H", 0.0, 0.3333, 0.3487], ["Si", 0.9961, 0.4955, 0.0008], ["Si", 0.1591, 0.8267, 0.9999], ["Si", 0.0027, 0.9991, 0.9994], ["Si", 0.1685, 0.33, 0.9986], ["Si", 0.3267, 0.6613, 0.9991], ["Si", 0.3368, 0.1646, 0.9985], ["Si", 0.4975, 0.4962, 0.9988], ["Si", 0.6608, 0.8284, 0.9993], ["Si", 0.5027, 0.9996, 1.0], ["Si", 0.6662, 0.3337, 0.0008], ["Si", 0.8296, 0.6707, 0.0002], ["Si", 0.8396, 0.165, 0.0001], ["C", 0.1632, 0.6629, 0.014], ["C", 0.3319, 0.9961, 0.0127], ["C", 0.169, 0.1653, 0.0129], ["C", 0.3322, 0.4977, 0.013], ["C", 0.4959, 0.8295, 0.0132], ["C", 0.4987, 0.3316, 0.0137], ["C", 0.6615, 0.6637, 0.0138], ["C", 0.8321, 0.9947, 0.0131], ["C", 0.67, 0.1669, 0.0137], ["C", 0.8322, 0.5021, 0.0137], ["C", 0.9982, 0.833, 0.0144], ["C", 0.0032, 0.3323, 0.0139], ["Si", 0.1662, 0.666, 0.0561], ["Si", 0.3328, 0.9993, 0.0556], ["Si", 0.1672, 0.1665, 0.0556], ["Si", 0.333, 0.4995, 0.0556], ["Si", 0.499, 0.8322, 0.0558], ["Si", 0.4993, 0.333, 0.0559], ["Si", 0.6654, 0.6659, 0.056], ["Si", 0.8329, 0.9985, 0.0557], ["Si", 0.6674, 0.1667, 0.056], ["Si", 0.8332, 0.5008, 0.0561], ["Si", 0.9996, 0.8334, 0.0562], ["Si", 0.0011, 0.3333, 0.0561], ["C", 0.1667, 0.5, 0.0701], ["C", 0.3333, 0.8333, 0.0701], ["C", 0.1667, 1.0, 0.0701], ["C", 0.3333, 0.3333, 0.0701], ["C", 0.5, 0.6667, 0.0701], ["C", 0.5, 0.1667, 0.0701], ["C", 0.6667, 0.5, 0.0701], ["C", 0.8333, 0.8333, 0.0701], ["C", 0.6667, 1.0, 0.0701], ["C", 0.8333, 0.3333, 0.0701], ["C", 0.0, 0.6667, 0.0701], ["C", 0.0, 0.1667, 0.0701], ["Si", 0.1667, 0.5, 0.1123], ["Si", 0.3333, 0.8333, 0.1123], ["Si", 0.1667, 1.0, 0.1123], ["Si", 0.3333, 0.3333, 0.1123], ["Si", 0.5, 0.6667, 0.1123], ["Si", 0.5, 0.1667, 0.1123], ["Si", 0.6667, 0.5, 0.1123], ["Si", 0.8333, 0.8333, 0.1123], ["Si", 0.6667, 1.0, 0.1123], ["Si", 0.8333, 0.3333, 0.1123], ["Si", 0.0, 0.6667, 0.1123], ["Si", 0.0, 0.1667, 0.1123], ["C", 0.1667, 0.6667, 0.1264], ["C", 0.3333, 0.0, 0.1264], ["C", 0.1667, 0.1667, 0.1264], ["C", 0.3333, 0.5, 0.1264], ["C", 0.5, 0.8333, 0.1264], ["C", 0.5, 0.3333, 0.1264], ["C", 0.6667, 0.6667, 0.1264], ["C", 0.8333, 0.0, 0.1264], ["C", 0.6667, 0.1667, 0.1264], ["C", 0.8333, 0.5, 0.1264], ["C", 0.0, 0.8333, 0.1264], ["C", 0.0, 0.3333, 0.1264], ["Si", 0.1667, 0.6667, 0.1685], ["Si", 0.3333, 0.0, 0.1685], ["Si", 0.1667, 0.1667, 0.1685], ["Si", 0.3333, 0.5, 0.1685], ["Si", 0.5, 0.8333, 0.1685], ["Si", 0.5, 0.3333, 0.1685], ["Si", 0.6667, 0.6667, 0.1685], ["Si", 0.8333, 0.0, 0.1685], ["Si", 0.6667, 0.1667, 0.1685], ["Si", 0.8333, 0.5, 0.1685], ["Si", 0.0, 0.8333, 0.1685], ["Si", 0.0, 0.3333, 0.1685], ["C", 1.0, 0.5, 0.1824], ["C", 0.1667, 0.8333, 0.1824], ["C", 0.0, 0.0, 0.1824], ["C", 0.1667, 0.3333, 0.1824], ["C", 0.3333, 0.6667, 0.1824], ["C", 0.3333, 0.1667, 0.1824], ["C", 0.5, 0.5, 0.1824], ["C", 0.6667, 0.8333, 0.1824], ["C", 0.5, 1.0, 0.1824], ["C", 0.6667, 0.3333, 0.1824], ["C", 0.8333, 0.6667, 0.1824], ["C", 0.8333, 0.1667, 0.1824], ["Si", 1.0, 0.5, 0.2247], ["Si", 0.1667, 0.8333, 0.2247], ["Si", 0.0, 0.0, 0.2247], ["Si", 0.1667, 0.3333, 0.2247], ["Si", 0.3333, 0.6667, 0.2247], ["Si", 0.3333, 0.1667, 0.2247], ["Si", 0.5, 0.5, 0.2247], ["Si", 0.6667, 0.8333, 0.2247], ["Si", 0.5, 1.0, 0.2247], ["Si", 0.6667, 0.3333, 0.2247], ["Si", 0.8333, 0.6667, 0.2247], ["Si", 0.8333, 0.1667, 0.2247], ["C", 0.1667, 0.6667, 0.2387], ["C", 0.3333, 0.0, 0.2387], ["C", 0.1667, 0.1667, 0.2387], ["C", 0.3333, 0.5, 0.2387], ["C", 0.5, 0.8333, 0.2387], ["C", 0.5, 0.3333, 0.2387], ["C", 0.6667, 0.6667, 0.2387], ["C", 0.8333, 0.0, 0.2387], ["C", 0.6667, 0.1667, 0.2387], ["C", 0.8333, 0.5, 0.2387], ["C", 0.0, 0.8333, 0.2387], ["C", 0.0, 0.3333, 0.2387], ["H", 0.1667, 0.6667, 0.2626], ["H", 0.3333, 0.0, 0.2626], ["H", 0.1667, 0.1667, 0.2626], ["H", 0.3333, 0.5, 0.2626], ["H", 0.5, 0.8333, 0.2626], ["H", 0.5, 0.3333, 0.2626], ["H", 0.6667, 0.6667, 0.2626], ["H", 0.8333, 0.0, 0.2626], ["H", 0.6667, 0.1667, 0.2626], ["H", 0.8333, 0.5, 0.2626], ["H", 0.0, 0.8333, 0.2626], ["H", 0.0, 0.3333, 0.2626], ["Dy", 0.0057, 0.4557, 0.792], ["O", 0.313, 0.6511, 0.9619], ["O", 0.4994, 0.4973, 0.6503], ["Dy", 0.6968, 0.6408, 0.6778], ["O", 0.5147, 0.1182, 0.9081], ["O", 0.8732, 0.6728, 0.6476], ["O", 0.3273, 0.1534, 0.65], ["O", 0.139, 0.8093, 0.9636], ["O", 0.4572, 0.2895, 0.7133], ["O", 0.2526, 0.4769, 0.8886], ["Dy", 0.564, 0.1541, 0.8124], ["Dy", 0.1644, 0.5327, 0.6762], ["O", 0.1032, 0.6728, 0.7704], ["O", 0.1468, 0.1451, 0.7057], ["Dy", 0.3234, 0.893, 0.9339], ["O", 0.2656, 0.3462, 0.766], ["Be", 0.3327, 0.8684, 0.6632], ["Dy", 0.3136, 0.3142, 0.6782], ["O", 0.4792, 0.99, 0.6476], ["O", 0.7859, 0.3869, 0.8079], ["O", 0.5717, 0.462, 0.7582], ["O", 0.9691, 0.2384, 0.7837], ["Dy", 0.3755, 0.2246, 0.7628], ["O", 0.2326, 0.9943, 0.9031], ["Dy", 0.8022, 0.0194, 0.6796], ["Dy", 0.5041, 0.788, 0.8041], ["O", 0.9869, 0.9475, 0.826], ["O", 0.7064, 0.9776, 0.7918], ["O", 0.1336, 0.2659, 0.8461], ["Dy", 0.1915, 0.1565, 0.9297], ["O", 0.0612, 0.6585, 0.6927], ["O", 0.9982, 0.0518, 0.8997], ["Dy", 0.9328, 0.6, 0.7318], ["O", 0.4238, 0.7987, 0.9052], ["O", 0.6666, 0.3366, 0.9643], ["Dy", 0.7998, 0.834, 0.7451], ["O", 0.8711, 0.0524, 0.7303], ["O", 0.7742, 0.4127, 0.9095], ["Dy", 0.4228, 0.5537, 0.7439], ["O", 0.7391, 0.1566, 0.8466], ["Be", 0.74, 0.6204, 0.8831], ["O", 0.0559, 0.4692, 0.8458], ["Dy", 0.0564, 0.9102, 0.8694], ["O", 0.6481, 0.8173, 0.9621], ["Dy", 0.7068, 0.1864, 0.9375], ["Dy", 0.8322, 0.3902, 0.8613], ["Dy", 0.0842, 0.8416, 0.7959], ["O", 0.3713, 0.9275, 0.8009], ["O", 0.4251, 0.8217, 0.8458], ["Dy", 0.8355, 0.8786, 0.9324], ["O", 0.0138, 0.0039, 0.9622], ["O", 0.3838, 0.2688, 0.8913], ["Be", 0.0053, 0.6537, 0.6594], ["O", 0.8257, 0.6911, 0.9637], ["O", 0.4121, 0.7355, 0.7605], ["Dy", 0.5428, 0.1671, 0.6813], ["O", 0.9112, 0.8012, 0.7095], ["O", 0.1683, 0.8262, 0.647], ["O", 0.6798, 0.8279, 0.6505], ["O", 0.5358, 0.1303, 0.762], ["Dy", 0.3469, 0.8983, 0.7486], ["Be", 0.9062, 0.1271, 0.8983], ["Dy", 0.6735, 0.5267, 0.8045], ["O", 0.6162, 0.7042, 0.7175], ["Dy", 0.1133, 0.4475, 0.9314], ["O", 0.5036, 0.5858, 0.8185], ["O", 0.0021, 0.5165, 0.6451], ["O", 0.1703, 0.3579, 0.6488], ["O", 0.3296, 0.9319, 0.6968], ["O", 0.887, 0.7466, 0.8979], ["Be", 0.1029, 0.3634, 0.8679], ["O", 0.9858, 0.4859, 0.964], ["Be", 0.3879, 0.1153, 0.8868], ["O", 0.7286, 0.4914, 0.7082], ["Be", 0.597, 0.4163, 0.727], ["O", 0.7389, 0.5405, 0.8544], ["O", 0.4934, 0.4928, 0.9617], ["Dy", 0.3682, 0.3761, 0.8475], ["O", 0.6578, 0.3289, 0.6482], ["Dy", 0.935, 0.6194, 0.9339], ["O", 0.8589, 0.1676, 0.9641], ["O", 0.2053, 0.9898, 0.7604], ["Be", 0.3328, 0.9074, 0.8352], ["Dy", 0.5694, 0.9896, 0.8772], ["O", 0.5151, 0.0067, 0.9634], ["O", 0.673, 0.0986, 0.7052], ["Dy", 0.2348, 0.6642, 0.8701], ["Dy", 0.5556, 0.3789, 0.9268], ["O", 0.175, 0.3253, 0.9611], ["O", 0.4663, 0.2939, 0.8122], ["O", 0.3477, 0.1675, 0.9615], ["O", 0.2551, 0.452, 0.7099], ["Dy", 0.1159, 0.9444, 0.6853], ["O", 0.9703, 0.2922, 0.8944], ["O", 0.9937, 0.9954, 0.6504], ["O", 0.1263, 0.6511, 0.9111], ["O", 0.6132, 0.5938, 0.9046], ["Dy", 0.9132, 0.1058, 0.8215], ["Dy", 0.7523, 0.1548, 0.7502], ["O", 0.328, 0.6998, 0.6495], ["O", 0.8572, 0.7077, 0.7766], ["O", 0.7484, 0.0219, 0.9077], ["O", 0.9348, 0.3888, 0.7425], ["Dy", 0.0829, 0.2616, 0.7374], ["Dy", 0.4805, 0.6597, 0.9314], ["O", 0.8358, 0.1732, 0.6479], ["O", 0.4171, 0.061, 0.8542], ["O", 0.1619, 0.8084, 0.8431]]}, "definitions": "The barrier for holes is the channel's valence edge less the insulator's, and that for electrons is the insulator's conduction edge less the channel's. By our own rule, the glass's valence edge passes over one filled level for every 20 anions, which in oxides usually puts it 0.2 to 0.7 eV under the highest, and with nitrogen can put it further. Its conduction edge passes over up to as many empty levels that are spread over fewer than ten atoms.", "run_times": ["r²SCAN and HSE06 on the channel's crystal in our DFT code (8 atoms): 8 s on 16 vCPUs (Intel Xeon).", "melt, quench and vibrations of the glass with PET-MAD, 6 runs (108 atoms): 1,762 to 3,429 s each on 4 vCPUs (AMD EPYC).", "r²SCAN relaxation of the glass in our DFT code, 6 runs (108 atoms): 103 to 550 s each on 16 vCPUs (AMD EPYC, Intel Xeon).", "levels of the glass in our DFT code, once with HSE06 and twice with dielectric-dependent PBE0, 6 runs (108 atoms): 233 to 528 s each on 16 vCPUs (AMD EPYC, Intel Xeon).", "melt and quench of the insulator on the channel with PET-MAD, 10 runs (276 atoms): 1,282 to 4,456 s each on 16 vCPUs (AMD EPYC).", "r²SCAN relaxation of the stack in our DFT code, 10 runs (372 atoms): 182 to 696 s each on 16 vCPUs (AMD EPYC, Intel Xeon)."]}